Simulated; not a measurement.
{"formula": "CsTcF8", "space_group": "P4/nmm", "property": "refractive index and optical absorption", "method": {"name": "r²SCAN by independent particles, moved to HSE06's gap, without excitons, local fields, phonons or spin–orbit coupling", "program": "dft", "known_error": "In our tests on 54 crystals with direct gaps over 1.2 eV, it missed the refractive index measured below the gap by 3% on average, while Abbe numbers were about a quarter too high, and absorption near the edge was often only half the measured."}, "notes": ["The onsets share the error of HSE06's gap. We have no test on such crystals, and in our tests on other compounds of early transition metals HSE06 was usually wider than the measured gap, mostly an edge of absorption, by 0.4 to 1.0 eV.", "The remaining notes are on the crystal's structure and ground state.", "The gap of a halide in r²SCAN is typically 25 to 35% too narrow, by our tests."], "caution": "Some of these results are doubtful; see the notes after them.", "structure": {"origin_choice": 2, "cell": {"a": 7.867, "c": 5.063}, "sites": [["Cs", "2a", 0.75, 0.25, 0], ["Tc", "2c", 0.25, 0.25, 0.3823], ["F", "8i", 0.25, 0.0466, 0.5807], ["F", "8j", 0.1067, 0.1067, 0.1767]], "relaxed_in": "r²SCAN", "starting_structure": "a guess, made by putting other elements into another crystal's structure, and relaxing or resizing it with learned potentials"}, "values": {"refractive_index_at_long_wavelengths": 1.77, "electronic_permittivity": 3.12, "refractive_index_at_589_nm": 1.83, "refractive_index_at_589_nm_by_polarisation": {"across c": 1.83, "along c": 1.81}, "birefringence_at_long_wavelengths": 0.038, "birefringence_at_589_nm": 0.026, "abbe_number": null, "onset_of_direct_absorption_at_1_per_μm_eV": 3.02, "onset_above_band_gap_eV": 0.4, "onset_of_direct_absorption_at_10_per_μm_eV": 3.65, "direct_absorption_at_589_nm_per_μm": 0, "efficiency_of_an_ideal_solar_cell_0.5_μm_thick_by_direct_absorption_percent": 3.5}, "ground_state": {"method": "r²SCAN", "program": "dft", "energy_above_hull_meV_per_atom": 0, "magnetic_order": "none"}, "notes_on_the_results": {"notes": ["Every transition is moved up by 1.37 eV, which makes the least direct gap 2.63 eV, as in HSE06. That is also its band gap, to within 0.02 eV.", "The transition across r²SCAN's least direct gap, at M, is forbidden or nearly so: its Kane energy 2|p|²/m is under 0.01 eV. The first transition at that point whose mean Kane energy is 1 eV or more lies 2.18 eV higher.", "Direct absorption that is under 1 per μm, but can still matter in a thick piece, begins at the least direct gap of 2.63 eV.", "Some polarisation reaches 1 per μm at 3.01 eV, and at 3.56 eV all of them do, a spread of 0.55 eV. By axis, it is first reached at 3.01 eV across c and 3.56 eV along c. In between, the strongest absorption falls back to 1.3 per μm, at 3.32 eV.", "Up to 10 eV, the mean ε₂, smoothed by 0.1 eV, has 6 peaks, of which the lowest in energy and the most prominent are 1.8 at 3.8 eV, 5.7 at 4.8 eV, 5.8 at 8.1 eV and 6.8 at 8.9 eV.", "The mean index rises by 0.0561 from 656 to 486 nm, for an Abbe number of 14.7, which doesn't count, since the crystal absorbs at or near those wavelengths.", "Sunlight (AM1.5G) offers 4.8 mA/cm² above the band gap of 2.62 eV, of which a film 500 nm thick on a mirror, with no reflection at its front, absorbs 1.6. With only the radiative loss of a perfect absorber with that gap, a film's efficiency would be 3.5%. That is as uncertain as the absorption near the edge.", "The shift exceeds the gap that it corrects, so the strength of the absorption near the edge is uncertain."]}, "run_times": {"this_property": ["HSE06 single point with band energies (20 atoms, 54 k-points, bands at 6 k-points): 24 s on 16 vCPUs (AMD EPYC).", "r²SCAN single point with independent-particle optics (20 atoms, 54 k-points, 155 bands, k·p interpolation between the k-points): 1.9 min on 4 vCPUs (Intel Xeon).", "r²SCAN single point with independent-particle optics (20 atoms, 54 k-points, 1 k-point for the optics, 37 empty bands): 38 s on 4 vCPUs (Intel Xeon).", "Together these used 16 vCPU-minutes."]}}